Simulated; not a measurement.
{"formula": "InAlF6", "space_group": "R-3", "property": "relaxed structure and formation energy", "method": {"name": "r²SCAN", "program": "dft", "known_error": "On oxides and halides in our tests, it missed measured formation enthalpies by 0.07 eV per atom and volumes by 1% on average. Its competing phases and elements may have used any of our builds. Put on one zero, their energies agreed within 0.13 meV per atom in nine of ten, but about one magnetic run in fifty ended in another state."}, "notes": ["A learned potential took the relaxation's first steps, and DFT finished it. No distortion of lower symmetry was looked for, except any that an order of spins or orbitals brings, so the crystal may be unstable against one.", "The hull is built from a list of measured and predicted phases of these elements, in the same method. Most of those were relaxed by a learned potential and then loosely by DFT, which in a few left the potential's cell as it was.", "The formation energy is relative to tetragonal In, fcc Al and F₂ molecules.", "Our list of phases has no other structure of this formula, so none was compared.", "The gap of a halide in r²SCAN is typically 25 to 35% too narrow, by our tests."], "structure": {"cell": {"a": 5.067, "c": 13.488}, "sites": [["In", "3a", 0, 0, 0], ["Al", "3b", 0, 0, 0.5], ["F", "18f", 0.027, 0.3944, 0.2441]], "relaxed_in": "r²SCAN", "before_relaxation": {"source": "a calculated one from the Alexandria database", "space_group": "R-3", "cell": {"a": 5.216, "c": 13.624}, "sites": [["In", "3a", 0, 0, 0], ["Al", "3b", 0, 0, 0.5], ["F", "18f", 0.0264, 0.4077, 0.2441]]}}, "values": {"formation_energy_eV_per_atom": -3.337, "energy_above_hull_meV_per_atom": 0, "cohesive_energy_eV_per_atom": 4.75, "band_gap_eV": 6.28, "gap_is_direct": false, "least_direct_gap_eV": 6.31, "density_g_per_cm3": 4.25, "volume_Å3_per_atom": 12.5, "magnetic_order": "none", "dimensions_of_bonding": 3, "is_polar": false, "nearest_neighbours_Å": {"Al–F": 1.81, "In–F": 2.08}, "neighbours": {"In": "6 F at 2.08 Å [InF₆ octahedron]", "Al": "6 F at 1.81 Å [AlF₆ octahedron]", "F": "1 Al at 1.81 Å and 1 In at 2.08 Å (Al–F–In 144°)"}, "shortest_distances_of_other_pairs_Å": {"In–Al": 3.69}, "lowest_mixture_of_other_formulas": [{"formula": "AlF3", "space_group": "R-3c", "share_of_atoms": 0.5, "formation_energy_eV_per_atom": -3.87, "structure_is_from": "the Materials Project"}, {"formula": "InF3", "space_group": "R-3c", "share_of_atoms": 0.5, "formation_energy_eV_per_atom": -2.804, "structure_is_from": "the Materials Project"}], "energy_above_that_mixture_meV_per_atom": 0}, "notes_on_the_results": {"notes": ["Through its 6 F, In shares corners with 6 Al. Through its 6 F, Al shares corners with 6 In.", "The relaxed crystal is itself among the listed phases, one from Alexandria.", "No moments survive from a start with parallel spins.", "The band gap is indirect, from the zone-boundary point k = (0, 0.5, 1) to Γ. The least direct gap lies at Γ. Here k is in the reciprocal axes of the conventional cell."]}, "run_times": {"relaxation_and_ground_state": ["The learned potential PET-MAD, first guess at the structure, which DFT may not use (8 atoms): 15 s on 4 vCPUs (AMD EPYC).", "r²SCAN single point, 2 runs (8 atoms): 5 s (98 k-points, spin-polarised) and 10 s (432 k-points) on 4 vCPUs (AMD EPYC).", "r²SCAN relaxation (8 atoms, 98 k-points, 8 steps): 9 s on 4 vCPUs (AMD EPYC).", "r²SCAN single point with band energies, 2 runs (8 atoms, 98 k-points): 3 s (bands at 25 k-points) and 7 s (bands at 90 k-points) on 4 vCPUs (AMD EPYC).", "Together these used 3.3 vCPU-minutes."]}}